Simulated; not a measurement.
{"formula": "TaCo2B3", "space_group": "Pnma", "property": "Bader charges", "method": {"name": "r²SCAN, with Bader's analysis of the density", "program": "our DFT code", "known_error": "In our tests on over 100 crystals, our DFT code's and VASP's mean charges of an element differed by 0.01 e in the median, and by about 0.3 e at most, in perchlorates, where our DFT code's match a calculation with all the electrons."}, "notes": ["Sites are numbered by element in the order of the structure's list, and are given only where an element's atoms differ by 0.05 e or more.", "A Bader charge is not an oxidation state: in a salt it's usually smaller, and in an alloy it also counts how the atoms share the space.", "Our own script averages the atoms' charges, and gives any maximum of the density on a bond between two like atoms of a non-metal or metalloid to those atoms.", "Electrons between the atoms, as in an electride, count as an atom's unless the density has a maximum there.", "The values leave out spin–orbit coupling.", "The remaining notes are on the crystal's structure and ground state.", "r²SCAN puts the magnetic metals Cr, Fe and Co too low in energy beside many of their compounds, so one that has been made can seem unstable, most of all where that element is among its competing phases.", "r²SCAN can give a metal moments that are too large, or that the real one lacks, and can choose the wrong order."], "values": {"mean_charges_e": {"Ta": 1.68, "Co": 0.09, "B": -0.62}, "charges_of_unlike_sites_e": {"Co1": 0.3, "Co2": -0.13, "B1": -0.81, "B2": -0.41, "B3": -0.63}, "mean_basin_volumes_Å3": {"Ta": 11.1, "Co": 9.5, "B": 7.7}}, "structure": {"cell": {"a": 5.345, "b": 3.242, "c": 12.245}, "sites": [["Ta", "4c", 0.0415, 0.25, 0.1846], ["Co", "4c", 0.0161, 0.25, 0.4108], ["Co", "4c", 0.1493, 0.25, 0.9658], ["B", "4c", 0.1258, 0.25, 0.6896], ["B", "4c", 0.2634, 0.25, 0.5544], ["B", "4c", 0.2979, 0.25, 0.815]], "relaxed_in": "r²SCAN", "starting_structure": "a calculated one from the Materials Cloud three-dimensional crystals database, as copied in the data set Massive Atomic Diversity"}, "ground_state": {"method": "r²SCAN", "program": "our DFT code", "energy_above_hull_meV_per_atom": 12, "magnetic_order": "ferromagnetic"}, "run_times": {"this_property": ["Our DFT code, r²SCAN single point with Bader charges (24 atoms, 432 k-points, spin-polarised): 77 s on 16 vCPUs (AMD EPYC)."]}}